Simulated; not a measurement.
{"formula": "RbSeH", "space_group": "P2_1/m", "property": "lattice thermal conductivity", "of": {"temperature_K": 600}, "method": {"name": "the phonons' Boltzmann equation with three-phonon, four-phonon and isotope scattering, and wave-like tunnelling between branches, on forces from r²SCAN+rVV10", "program": "The DFT code, phono3py 4.13 and FourPhonon 1.3, with our own scripts for the force constants", "known_error": "In our tests near 300 K, some in PBEsol, crystals that were too anharmonic for this method or had imaginary modes came out at 0.3 to 4 times the measured value."}, "notes": ["The crystal is taken as perfectly ordered, and any mixing of its elements on one kind of site, as in a solid solution, would usually lower the conductivity, and greatly if their masses differ widely.", "Wavevectors q are in the reciprocal axes of the conventional cell.", "The remaining notes are on the crystal's structure and ground state.", "The gap in r²SCAN+rVV10 is typically 20 to 30% too narrow, by our tests."], "caution": "Some of these results are doubtful; see the notes after them.", "values": {"conductivity_W_per_m_K": null}, "structure": {"cell": {"a": 4.576, "b": 5.372, "c": 7.053, "beta": 102.83}, "sites": [["Rb", "2e", 0.2475, 0.25, 0.2557], ["H", "2e", 0.5398, 0.25, 0.8918], ["Se", "2e", 0.248, 0.25, 0.7527]], "relaxed_in": "r²SCAN+rVV10", "starting_structure": "a calculated one, made by putting other elements into a structure from the Materials Project or the Crystallography Open Database and relaxing it with the learned potential PET-OMat"}, "ground_state": {"method": "r²SCAN+rVV10", "program": "dft", "energy_above_hull_meV_per_atom": 14, "magnetic_order": "none"}, "notes_on_the_results": {"notes": ["The conductivity isn't settled, since in displacements as large as thermal motion's at 600 K the cubic forces are 46.7% of the harmonic ones, and we trust force constants of the lattice at rest only up to 30%. The fitted force constants give no imaginary phonon.", "Its phonons' widths are on average 81.8% of their frequencies, counting none as over 100%, where we trust this perturbation theory only up to 8%. Without four-phonon scattering, whose calculated rates are unsure once they are so high, the mean width would be 25.4%. The solution itself came to 0.65 W/(m K), as a mean over directions. That and the figures below may be far off, and count as no values. In our tests, crystals that were too anharmonic mostly came out at 0.4 to 0.9 times their measured conductivities, but CuI at 4 times. The force constants were fitted to the forces in 244 randomly displaced supercells, with Born charges found by perturbation theory with r²SCAN.", "By direction, the solution came to 1.01 W/(m K) along a, 0.15 along b and 0.48 along c, and its principal values are 0.15, 0.15 and 1.64. The lowest lies along b.", "The heat capacity is 1.31 MJ/(m³ K). In displacements as large as classical thermal motion's, the cubic forces are 47% of the harmonic ones. The strongest bonds set that figure, which says little of a loosely held atom. Over all the modes, most of which carry little heat, the phonons' widths are on average 81.8% of their frequencies, and would be 25.4% without four-phonon scattering. Four-phonon collisions make 83% of the scattering of those that carry the heat.", "Half of the heat is carried by phonons below 43 cm⁻¹, and nine tenths below 78, in a spectrum that reaches 2356 and whose widest gap runs from 377 to 2348. Half is carried by free paths of over 0.40 nm, in modes that hold 6.0% of the heat capacity. Half is carried by phonons that are faster than 1.8 km/s, and half by those that live longer than 0.22 ps. These medians follow whichever modes still carry the heat, so more scattering can raise them. Those figures are of the mean over directions. In the worst one, half of the heat is carried by modes that hold 3.9% of the heat capacity, and the carriers' velocities have a median component that way of 1.4 km/s, and their lifetimes a median of 0.19 ps. In the best, those are 2.9%, 1.1 km/s and 0.26 ps.", "By frequency, 12% of the heat is carried below 20 cm⁻¹, and from there, in steps of 10 cm⁻¹, the shares are 15, 17, 18, 14, 9, 6 and 5%, with 4% above 90. By branch, counted from the lowest at each wavevector, the first 6 carry 18, 17, 21, 11, 12 and 8%, and the other 12 together 13%.", "These are the 8 modes with the largest shares of the heat on this mesh of 2,145 wavevectors, each with its number of equivalent wavevectors, its frequency, speed and lifetime, and their joint share: branch 3 at q = (0, 1/13, 1/11), ×4, 16 cm⁻¹, 2.7 km/s, 1.6 ps, 1.0%; branch 3 at q = (0, 1/13, 0), ×2, 14 cm⁻¹, 2.8 km/s, 2.2 ps, 0.9%; branch 3 at q = (0, 0, 1/11), ×2, 15 cm⁻¹, 3.3 km/s, 1.8 ps, 0.9%; branch 3 at q = (1/15, 1/13, −1/11), ×4, 23 cm⁻¹, 3.1 km/s, 1.1 ps, 0.8%; branch 3 at q = (1/15, 0, −1/11), ×2, 15 cm⁻¹, 3.0 km/s, 1.6 ps, 0.7%; branch 3 at q = (1/15, 1/13, 1/11), ×4, 23 cm⁻¹, 3.1 km/s, 0.97 ps, 0.7%; branch 3 at q = (1/15, 1/13, 0), ×4, 22 cm⁻¹, 3.2 km/s, 0.70 ps, 0.6%; branch 3 at q = (1/15, 0, 1/11), ×2, 16 cm⁻¹, 2.9 km/s, 1.4 ps, 0.5%. The modes nearest Γ also stand for the longer waves that the mesh misses, so their shares, and those of the lowest frequencies, depend on the mesh. The four-phonon rates are sampled at random, so the lifetime and share of a mode that is scattered mostly that way can be far off.", "It would be 123% higher without four-phonon scattering, the same with one isotope of each element, and the same by relaxation times, which treat every collision as resisting the flow. Tunnelling between modes gives 87% of it, or 0.56 W/(m K), which is left out of the shares of the heat above. In grains of 100 nm, whose walls scatter every phonon, it is 0.65 W/(m K), or 100% as much. That includes 0.56 W/(m K) of tunnelling, which was calculated again with the walls' scattering added to the modes' widths. Of the heat in those grains, tunnelling aside, half is carried below 43 cm⁻¹ and nine tenths below 78, and the lowest three branches carry 56%. With tunnelling, the conductivity within such a grain is 1.01 W/(m K) along a, 0.15 along b and 0.48 along c. Tunnelling isn't calculated again for the mean values without four-phonon scattering and with one isotope of each element, but is held at 0.56 W/(m K).", "By the fitted force constants, the lowest optical mode at Γ is 29 cm⁻¹, moving the atoms mostly along b, with 51% of its kinetic energy on Se and 48% on Rb; and the lowest mode of the waves that double the cell, at q = (0, 0, 1/2), is 18 cm⁻¹, moving the atoms mostly along b, with 55% of its kinetic energy on Rb and 44% on Se. Under 40 cm⁻¹ the fit can be off by tens of cm⁻¹, and can hide a weak instability. A mode can be low because its atoms are heavy, so these shares needn't show which atom is held most loosely.", "At 600 K its phonons are strongly damped. Heat then also shifts their frequencies, which is left out, and can change the value by a third or more. The widths and the four-phonon share may be too high, and the conductivity too low, since the crystal has stiff bonds, with phonons up to 2356 cm⁻¹, and where such bonds swing, as in a molecular ion, this method can overstate four-phonon scattering. Hydrogen's zero-point motion is large, and its effect on the force constants is left out. In our test, r²SCAN gave LiH 1.5 times its measured conductivity, and NaH 3 times a pressed pellet's.", "A separate calculation of its harmonic spectrum, by frozen waves, found no imaginary mode at its own wavevectors.", "The remaining notes are on the crystal's structure and ground state.", "The crystal lies 14 meV per atom above another structure of this formula, one from our own calculations in space group I4/m."]}, "run_times": {"this_property": ["Drawing of randomly displaced supercells: 1 s on 4 vCPUs (Intel Xeon).", "r²SCAN+rVV10 single point, 144 runs: from 5 s (30 atoms, 2×2×2 k-mesh) to 23 s (30 atoms, 3×3×3 k-mesh) on 16 vCPUs, summing to 24 min.", "r²SCAN+rVV10 single point, 104 runs: from 11 s (18 atoms, 12 k-points) to 41 s (18 atoms, 18 k-points) on 4 vCPUs (Intel Xeon), summing to 37 min.", "r²SCAN DFPT permittivity and Born charges with their ground state (6 atoms, 60 k-points, further k-points of its own for the field's response): 15 s on 16 vCPUs (Intel Xeon).", "phono3py and FourPhonon, phonon Boltzmann transport with three-phonon scattering and randomly sampled four-phonon processes, after a fit of force constants to given forces (6 atoms, 2,145 three-phonon q-points): 4.4 min on 16 vCPUs (Intel Xeon).", "Together these used 10 vCPU-hours."]}}